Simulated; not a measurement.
{"formula": "BaRu2Xe5F22", "space_group": "Fmmm", "property": "magnetic ground state among collinear orders", "method": {"name": "r²SCAN", "program": "dft", "known_error": "On insulators without a U in our tests, it told rightly whether a magnet has a net moment or is an antiferromagnet in 124 of 135, missed measured ordered moments by 0.4 μB on average, and gave an order to 9 of 22 that really have none. Its competing phases and elements may have used one too. Put on one zero, their energies agreed within 0.13 meV per atom in nine of ten, but about one magnetic run in fifty ended in another state."}, "notes": ["The moments are spins alone, and a site's is that within a sphere whose radius is about 0.4 of its atom's shortest bond. That holds only a third to three quarters of a 4d or 5d ion's spin.", "A label such as F3 counts that element's sites, in the structure's order.", "The values with spin–orbit coupling rest on a further run, with no atom moved and the spins started along c. All the others leave it out.", "The magnetic orders were compared without spin–orbit coupling, which is strong on Ru, and can change which is lowest."], "caution": "Some of these results are doubtful; see the notes after them.", "values": {"magnetic_order": "ferromagnetic", "kind_of_order_is_decided_in_this_method": false, "net_moment_μB_per_formula_unit": 6.0, "magnetisation_T": 0.12, "site_moments_μB": {"Ru": 1.61, "F3": 0.1, "F5": 0.13}, "with_spin_orbit": {"sizes_of_spin_moments_μB": {"Ru": 1.61}, "net_spin_moment_μB_per_formula_unit": 5.98}, "without_it_on_the_same_k_points": {"sizes_of_spin_moments_μB": {"Ru": 1.61}, "net_spin_moment_μB_per_formula_unit": 6.0}, "list_of_orders": [{"order": "spins opposed in all of the Ru–Ru pairs at 6.07 Å, none at 6.82 Å and none at 6.87 Å", "energy_meV_per_magnetic_atom": -0.1}, {"order": "spins opposed in all of the Ru–Ru pairs at 6.07 Å, all at 6.82 Å and none at 6.87 Å", "energy_meV_per_magnetic_atom": -0.1}, {"order": "spins opposed in none of the Ru–Ru pairs at 6.07 Å, all at 6.82 Å and all at 6.87 Å", "energy_meV_per_magnetic_atom": -0.1}, {"order": "spins opposed in all of the Ru–Ru pairs at 6.07 Å, none at 6.82 Å and all at 6.87 Å", "energy_meV_per_magnetic_atom": -0.1}, {"order": "parallel spins", "energy_meV_per_magnetic_atom": 0}]}, "structure": {"cell": {"a": 12.15, "b": 13.731, "c": 13.65}, "sites": [["Ba", "4a", 0, 0, 0], ["Ru", "8d", 0.25, 0, 0.25], ["Xe", "4b", 0, 0, 0.5], ["Xe", "8c", 0, 0.25, 0.25], ["Xe", "8e", 0.25, 0.25, 0], ["F", "8h", 0, 0.3539, 0], ["F", "16m", 0, 0.1784, 0.121], ["F", "16n", 0.1232, 0, 0.1717], ["F", "16o", 0.1857, 0.1149, 0], ["F", "32p", 0.1862, 0.0961, 0.3279]], "relaxed_in": "r²SCAN", "starting_structure": "a calculated one from the Materials Project"}, "ground_state": {"method": "r²SCAN", "program": "dft", "energy_above_hull_meV_per_atom": 0}, "notes_on_the_results": {"notes": ["By their coarse meshes of k-points, the list's energies can be several meV off.", "The lowest orders that were compared lie within 1 meV per magnetic atom of each other, so in this method the crystal would order only below about 10 K, if at all, unless other pairs of spins couple more strongly.", "The magnetic order is undecided, since the lowest states are too close to rank with confidence. One of them has opposed spins and no net moment, and the values are for another.", "No state is clearly lower than this one, of those found from ten collinear starts. The list's distances and energies, per Ru, are from rougher runs with fewer k-points, on the structure relaxed from parallel spins. With the two compared states relaxed and with the full k-points, the lowest of them lies 0.1 meV per Ru below this state, which is too little to count. The gap depends on the order: in r²SCAN and on the same k-points, another state, with opposed spins and no net moment, has a gap that is 0.06 eV wider. The list leaves out further states, from −0.1 up.", "Without a U, the gap in r²SCAN of a compound with moments on an open d shell can be several times too narrow."]}}